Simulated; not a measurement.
{"formula": "AgMgNiF6", "space_group": "C2/c", "property": "lattice thermal conductivity", "of": {"temperature_K": 300}, "method": {"name": "the phonons' Boltzmann equation with three-phonon, four-phonon and isotope scattering but none by spins, and wave-like tunnelling between branches, on forces from r²SCAN+U", "program": "The DFT code, phono3py 4.13 and FourPhonon 1.3, with our own scripts for the force constants", "known_error": "In our test of r²SCAN near 300 K on 44 crystals that are bonded in three dimensions, it lay typically 13% above single crystals' measured values and 50% above polycrystals', and one in ten was off by a factor of 2. None of those was a metal or a magnet, or held hydrogen."}, "notes": ["The crystal is taken as perfectly ordered, and any mixing of its elements on one kind of site, as in a solid solution, would usually lower the conductivity, and greatly if their masses differ widely.", "The conductivity is a mean over directions, for the perfect lattice as it is at 0 K, whether or not that survives to this temperature.", "The force constants were fitted to the forces in 40 randomly displaced supercells, with Born charges found by perturbation theory with PBEsol+U, on the crystal as relaxed in that, with a U of 5 eV on Ag and 6.2 eV on Ni.", "The forces are those of the ferrimagnetic state that was calculated, at 0 K. Heat that the spins carry is left out, and so is their scattering of phonons. That scattering would lower the lattice's part, above all where the spins are disordered. In our test at 300 K, MnF₂, MnO and MnTe, and NiO and Fe₂O₃ with a U, came out at 0.7 to 1.4 times their measured conductivities, but Cr₂O₃ at 3.4 times.", "The strongest bonds set the cubic forces' share, which says little of a loosely held atom.", "The carriers' medians are weighted by the heat that each mode carries, and that of the free path needn't be the product of the other two. These medians follow whichever modes still carry the heat, so more scattering can raise them.", "Branches are counted from the lowest at each wavevector.", "The phonons' mesh has 350 wavevectors, and a listed mode's share of the heat is that of all its equivalent wavevectors together. The modes nearest Γ also stand for the longer waves that the mesh misses, so their shares, and those of the lowest frequencies, depend on the mesh.", "Tunnelling between branches is in the conductivity, and is left out of the shares of the heat and of the medians.", "An element's sites are numbered in the order in which the structure lists them.", "The heat capacity and the diffusivity too are the vibrations' alone.", "Wavevectors q are in the reciprocal axes of the conventional cell.", "The remaining notes are on the crystal's structure and ground state.", "r²SCAN+U can choose the wrong magnetic order, or give one to a crystal that really has none."], "caution": "Some of these results are doubtful; see the notes after them.", "values": {"conductivity_W_per_m_K": 4.1, "conductivity_by_axis_W_per_m_K": {"a": 5.2, "b": 4.1, "c": 3.1}, "isotopically_pure_conductivity_W_per_m_K": 4.1, "conductivity_in_100_nm_grains_W_per_m_K": 3.3, "conductivity_by_axis_within_one_100_nm_grain_W_per_m_K": {"a": 4.1, "b": 3.2, "c": 2.5}, "frequency_below_which_heat_is_carried_in_100_nm_grains_cm-1": {"50%": 70, "90%": 196}, "percent_of_heat_by_the_lowest_three_branches_in_100_nm_grains": 58, "lattice_thermal_diffusivity_mm2_per_s": 1.4, "isochoric_heat_capacity_MJ_per_m3_K": 2.86, "heat_carriers": {"median_free_path_nm": 17, "median_speed_km_per_s": 2.3, "median_lifetime_ps": 7.5, "percent_of_heat_capacity_that_carries_half_the_heat": 1.5}, "frequency_below_which_heat_is_carried_cm-1": {"50%": 63, "90%": 169}, "percent_of_heat_by_frequency_cm-1": {"0 to 25": 7, "25 to 50": 30, "50 to 75": 28, "75 to 100": 13, "100 to 125": 6, "125 to 150": 4, "150 to 175": 3, "175 to 200": 2, "200 to 225": 2, "225 to 250": 1, "over 250": 5}, "percent_of_heat_by_branch": {"1": 23, "2": 23, "3": 20, "4": 6, "5": 4, "6": 3, "7 to 54": 21}, "modes_that_carry_the_most_heat": [{"branch": 3, "at": "q = (1/7, 0, 0)", "equivalent_wavevectors": 2, "frequency_cm-1": 51, "speed_km_per_s": 5.4, "lifetime_ps": 15, "percent_of_heat": 2.9}, {"branch": 3, "at": "q = (0, 1/5, 0)", "equivalent_wavevectors": 2, "frequency_cm-1": 38, "speed_km_per_s": 5.0, "lifetime_ps": 21, "percent_of_heat": 2.6}, {"branch": 3, "at": "q = (1/7, 1/5, 0)", "equivalent_wavevectors": 4, "frequency_cm-1": 63, "speed_km_per_s": 5.0, "lifetime_ps": 9.7, "percent_of_heat": 2.3}, {"branch": 1, "at": "q = (0, 1/5, 1/5)", "equivalent_wavevectors": 4, "frequency_cm-1": 22, "speed_km_per_s": 2.4, "lifetime_ps": 44, "percent_of_heat": 2.1}, {"branch": 3, "at": "q = (0, 0, 1/5)", "equivalent_wavevectors": 2, "frequency_cm-1": 30, "speed_km_per_s": 4.3, "lifetime_ps": 25, "percent_of_heat": 2.1}, {"branch": 2, "at": "q = (1/7, 0, 0)", "equivalent_wavevectors": 2, "frequency_cm-1": 26, "speed_km_per_s": 2.8, "lifetime_ps": 40, "percent_of_heat": 2.0}, {"branch": 2, "at": "q = (0, 1/5, 1/5)", "equivalent_wavevectors": 4, "frequency_cm-1": 27, "speed_km_per_s": 2.9, "lifetime_ps": 22, "percent_of_heat": 1.5}, {"branch": 1, "at": "q = (0, 1/5, 0)", "equivalent_wavevectors": 2, "frequency_cm-1": 18, "speed_km_per_s": 2.4, "lifetime_ps": 52, "percent_of_heat": 1.5}], "heat_capacity_weighted_anharmonic_linewidth_percent_of_frequency": 2.2, "cubic_forces_at_classical_thermal_displacements_percent_of_harmonic": 22, "four_phonon_percent_of_heat_carrying_phonons_scattering": 7, "tunnelling_percent_of_conductivity": 11}, "structure": {"cell": {"a": 5.15, "b": 9.064, "c": 9.491, "beta": 92.06}, "sites": [["Ag", "4a", 0, 0, 0], ["Mg", "4e", 0, 0.3154, 0.25], ["Ni", "4e", 0, 0.6491, 0.25], ["F", "8f", 0.1566, 0.4826, 0.3625], ["F", "8f", 0.1797, 0.1557, 0.366], ["F", "8f", 0.1903, 0.1999, 0.8585]], "relaxed_in": "r²SCAN+U (U = 2.4 eV on Ni)", "starting_structure": "a calculated one from the Alexandria database"}, "ground_state": {"method": "r²SCAN+U", "program": "dft", "energy_above_hull_meV_per_atom": 45, "magnetic_order": "ferrimagnetic", "kind_of_order_is_decided_in_this_method": false}, "notes_on_the_results": {"notes": ["Those differ slightly, which adds to the error of any difference between the runs, and can by itself fail a check.", "The conductivity would be 7% higher without four-phonon scattering, and unchanged in the relaxation-time approximation.", "Our own correction for the longest sound waves, which phono3py's mesh samples poorly, gives 12% of the conductivity.", "The grains' walls are taken to scatter every phonon. The conductivity in grains includes 0.44 W/(m K) of tunnelling, which was calculated again with the walls' scattering added to the modes' widths. The values by axis within one grain include tunnelling.", "Tunnelling isn't calculated again for the mean values without four-phonon scattering and with one isotope of each element, but is held at 0.44 W/(m K).", "By the fitted force constants, the lowest optical mode at Γ is 79 cm⁻¹, moving the atoms mostly along a, with 60% of its kinetic energy on F (22% on F3 and 21% on F1), 27% on Ni and 13% on Mg; and the lowest mode of the waves that double the cell, at q = (0, 0, 1/2), is 43 cm⁻¹, with 43% of its kinetic energy on F (15% on F1 and 15% on F2), 27% on Ag and 21% on Ni. A mode can be low because its atoms are heavy, so these shares needn't show which atom is held most loosely.", "A separate calculation of its harmonic spectrum, by frozen waves, found no imaginary mode at its own wavevectors.", "The remaining notes are on the crystal's structure and ground state.", "The crystal's relaxation began in space group P-31c with 18 atoms in the primitive cell, and didn't keep that symmetry.", "The magnetic order is undecided, since the lowest states are too close to rank with confidence.", "The gap depends on the order: in r²SCAN+U and on the same k-points, another state, with opposed spins and no net moment, has a gap that is 0.16 eV wider.", "The crystal has moments on Ag, which has no U, and in our tests on such compounds the gap in r²SCAN+U was typically a third of HSE06's."]}, "run_times": {"this_property": ["Drawing of randomly displaced supercells: 3 s on 4 vCPUs (AMD EPYC).", "r²SCAN+U single point, 42 runs (spin-polarised): from 72 s (144 atoms, 4 k-points) to 5.0 min (180 atoms, 9 k-points) on 16 vCPUs (AMD EPYC), summing to 97 min.", "r²SCAN+U single point, 2 runs (4 k-points, spin-polarised): 8.0 min (144 atoms) and 27 min (180 atoms) on 16 vCPUs.", "PBEsol+U single point, 2 runs (36 atoms, 24 k-points, spin-polarised): 30 to 38 s each on 4 vCPUs (AMD EPYC).", "PBEsol+U single point, 2 runs (spin-polarised): 16 s (18 atoms, 160 k-points) and 43 s (36 atoms, 90 k-points) on 16 vCPUs (AMD EPYC).", "PBEsol+U search for the lowest filling of the orbitals (36 atoms, 6 k-points, spin-polarised, light settings): 34 s on 4 vCPUs (AMD EPYC).", "PBEsol+U relaxation (36 atoms, 24 k-points, spin-polarised, 6 steps): 23 s on 16 vCPUs (AMD EPYC).", "PBEsol+U single point with band energies, 3 runs (18 atoms, 160 k-points, spin-polarised): from 15 s (bands at 28 k-points) to 21 s (bands at 51 k-points) on 16 vCPUs (AMD EPYC), summing to 54 s.", "PBEsol+U DFPT permittivity and Born charges with their ground state (18 atoms, 96 k-points, further k-points of its own for the field's response, spin-polarised): 1.8 min on 16 vCPUs (AMD EPYC).", "phono3py and FourPhonon, phonon Boltzmann transport with three-phonon scattering and randomly sampled four-phonon processes, after a fit of force constants to given forces (18 atoms, 350 three-phonon q-points): 4.6 min on 16 vCPUs (Intel Xeon).", "Together these used 38 vCPU-hours."]}}